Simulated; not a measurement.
{"series": "Ions by the loss of O from GeOFₙ, in the gas", "what_changes": "the number of F ligands, n", "about": "These values are gathered from the members' own records, and the series may have further members that aren't given here. A pair of members is compared in the methods that have both. The methods disagree on it if two put it in opposite orders, each by more than any stated margin, and it's otherwise too close to tell if one is within that margin. Signs are counted likewise. A percentage is null where the mean size is within the margin. Agreement between methods doesn't show that they're right.", "quantities": [{"quantity": "the threshold at 0 K of dissociative attachment, with the electron on what is lost, in eV", "methods_and_checks": ["A threshold is the least energy that an electron has to bring for the parts at rest, with no barrier or resonance calculated, and a negative one means that the step gives out energy. Single points in PySCF, in a triple-zeta basis with diffuse functions (quadruple zeta for CCSD(T)), on ωB97X-D3(BJ) structures, with a shared spin–orbit shift and, unless the value is vertical, zero-point energy. A member may never have been made. Each ion has the lowest form that any start reached. Other isomers weren't searched for, and may lie lower. Thresholds of attachment aren't checked against measurements."], "members": [{"member": "e⁻ + GeO → Ge + O⁻", "note": "One determinant may give only part of the spin–orbit lowering of the free Ge, so thresholds that produce it may be too high.", "ωB97M-V": 5.16, "PBE0-D3(BJ)": 5.09, "r²SCAN-D4": 5.26, "B2GP-PLYP-D3(BJ)": 5.42, "CCSD(T)": 5.4}, {"member": "e⁻ + GeOF → GeF + O⁻", "ωB97M-V": 2.47, "PBE0-D3(BJ)": 2.61, "r²SCAN-D4": 2.78, "B2GP-PLYP-D3(BJ)": 2.45, "CCSD(T)": 2.64}, {"member": "e⁻ + GeOF2 → GeF2 + O⁻", "note": "ωB97M-V is 0.37 eV from CCSD(T) for this value, so the main value is unsure.", "ωB97M-V": 1.26, "PBE0-D3(BJ)": 1.45, "r²SCAN-D4": 1.57, "B2GP-PLYP-D3(BJ)": 1.57, "CCSD(T)": 1.64}], "agreement": {"margin": 0.05, "all methods": {"on_each_member's_sign": {"agree": 3, "disagree": 0}, "on_each_pair's_order": {"agree": 3, "disagree": 0}}, "PBE0-D3(BJ) against ωB97M-V": {"on_each_member's_sign": {"agree": 3, "disagree": 0}, "on_each_pair's_order": {"agree": 3, "disagree": 0}, "mean_difference": 0.0867, "mean_absolute_difference_as_percent_of_the_mean_size": 4.5, "mean_absolute_difference_in_changes_between_members_as_percent_of_their_mean_size": 6.7}, "r²SCAN-D4 against ωB97M-V": {"on_each_member's_sign": {"agree": 3, "disagree": 0}, "on_each_pair's_order": {"agree": 3, "disagree": 0}, "mean_difference": 0.24, "mean_absolute_difference_as_percent_of_the_mean_size": 8.1, "mean_absolute_difference_in_changes_between_members_as_percent_of_their_mean_size": 5.4}, "B2GP-PLYP-D3(BJ) against ωB97M-V": {"on_each_member's_sign": {"agree": 3, "disagree": 0}, "on_each_pair's_order": {"agree": 3, "disagree": 0}, "mean_difference": 0.183, "mean_absolute_difference_as_percent_of_the_mean_size": 6.6, "mean_absolute_difference_in_changes_between_members_as_percent_of_their_mean_size": 8.5}, "CCSD(T) against ωB97M-V": {"on_each_member's_sign": {"agree": 3, "disagree": 0}, "on_each_pair's_order": {"agree": 3, "disagree": 0}, "mean_difference": 0.263, "mean_absolute_difference_as_percent_of_the_mean_size": 8.9, "mean_absolute_difference_in_changes_between_members_as_percent_of_their_mean_size": 5.4}}}, {"quantity": "the threshold at 0 K of dissociative ionisation, in eV", "methods_and_checks": ["A threshold is the least energy that an electron has to bring for the parts at rest, with no barrier or resonance calculated, and a negative one means that the step gives out energy. Single points in PySCF, in a triple-zeta basis with diffuse functions (quadruple zeta for CCSD(T)), on ωB97X-D3(BJ) structures, with a shared spin–orbit shift and, unless the value is vertical, zero-point energy. A member may never have been made. Each ion has the lowest form that any start reached. Other isomers weren't searched for, and may lie lower. The check that follows covers only the members that are marked as within it. On 16 measured thresholds of dissociative ionisation (of halomethanes, three hydrides and three carbonyls), ωB97M-V is off by a mean of 0.25 eV (2.1%), which passes the limit of 3% that was set beforehand, as do its trends."], "members": [{"member": "e⁻ + GeO → Ge⁺ + O + 2 e⁻", "ωB97M-V": 14.28, "PBE0-D3(BJ)": 14.29, "r²SCAN-D4": 14.71, "B2GP-PLYP-D3(BJ)": 14.51, "CCSD(T)": 14.59}, {"member": "e⁻ + GeOF → GeF⁺ + O + 2 e⁻", "ωB97M-V": 11.37, "PBE0-D3(BJ)": 11.54, "r²SCAN-D4": 11.91, "B2GP-PLYP-D3(BJ)": 11.3, "CCSD(T)": 11.53}, {"member": "e⁻ + GeOF2 → GeF2⁺ + O + 2 e⁻", "note": "ωB97M-V is 0.35 eV from CCSD(T) for this value, so the main value is unsure.", "ωB97M-V": 14.27, "PBE0-D3(BJ)": 14.23, "r²SCAN-D4": 14.42, "B2GP-PLYP-D3(BJ)": 14.45, "CCSD(T)": 14.62}], "agreement": {"margin": 0.05, "all methods": {"on_each_member's_sign": {"agree": 3, "disagree": 0}, "on_each_pair's_order": {"agree": 2, "disagree": 0, "too_close_to_tell": 1}}, "PBE0-D3(BJ) against ωB97M-V": {"on_each_member's_sign": {"agree": 3, "disagree": 0}, "on_each_pair's_order": {"agree": 2, "disagree": 0, "too_close_to_tell": 1}, "mean_difference": 0.0467, "mean_absolute_difference_as_percent_of_the_mean_size": 0.6, "mean_absolute_difference_in_changes_between_members_as_percent_of_their_mean_size": 7.2}, "r²SCAN-D4 against ωB97M-V": {"on_each_member's_sign": {"agree": 3, "disagree": 0}, "on_each_pair's_order": {"agree": 2, "disagree": 0, "too_close_to_tell": 1}, "mean_difference": 0.373, "mean_absolute_difference_as_percent_of_the_mean_size": 2.8, "mean_absolute_difference_in_changes_between_members_as_percent_of_their_mean_size": 13.4}, "B2GP-PLYP-D3(BJ) against ωB97M-V": {"on_each_member's_sign": {"agree": 3, "disagree": 0}, "on_each_pair's_order": {"agree": 2, "disagree": 0, "too_close_to_tell": 1}, "mean_difference": 0.113, "mean_absolute_difference_as_percent_of_the_mean_size": 1.2, "mean_absolute_difference_in_changes_between_members_as_percent_of_their_mean_size": 10.3}, "CCSD(T) against ωB97M-V": {"on_each_member's_sign": {"agree": 3, "disagree": 0}, "on_each_pair's_order": {"agree": 2, "disagree": 0, "too_close_to_tell": 1}, "mean_difference": 0.273, "mean_absolute_difference_as_percent_of_the_mean_size": 2.1, "mean_absolute_difference_in_changes_between_members_as_percent_of_their_mean_size": 6.5}}}, {"quantity": "the threshold at 0 K of dissociative attachment, with the electron on what remains, in eV", "methods_and_checks": ["A threshold is the least energy that an electron has to bring for the parts at rest, with no barrier or resonance calculated, and a negative one means that the step gives out energy. Single points in PySCF, in a triple-zeta basis with diffuse functions (quadruple zeta for CCSD(T)), on ωB97X-D3(BJ) structures, with a shared spin–orbit shift and, unless the value is vertical, zero-point energy. A member may never have been made. Each ion has the lowest form that any start reached. Other isomers weren't searched for, and may lie lower. Thresholds of attachment aren't checked against measurements."], "members": [{"member": "e⁻ + GeO → Ge⁻ + O", "ωB97M-V": 5.47, "PBE0-D3(BJ)": 5.15, "r²SCAN-D4": 5.32, "B2GP-PLYP-D3(BJ)": 5.63, "CCSD(T)": 5.52}, {"member": "e⁻ + GeOF → GeF⁻ + O", "ωB97M-V": 3.03, "PBE0-D3(BJ)": 2.93, "r²SCAN-D4": 3.15, "B2GP-PLYP-D3(BJ)": 2.9, "CCSD(T)": 3.06}, {"member": "e⁻ + GeOF2 → GeF2⁻ + O", "ωB97M-V": 2.02, "PBE0-D3(BJ)": 1.99, "r²SCAN-D4": 2.19, "B2GP-PLYP-D3(BJ)": 2.22, "CCSD(T)": 2.32}], "agreement": {"margin": 0.05, "all methods": {"on_each_member's_sign": {"agree": 3, "disagree": 0}, "on_each_pair's_order": {"agree": 3, "disagree": 0}}, "PBE0-D3(BJ) against ωB97M-V": {"on_each_member's_sign": {"agree": 3, "disagree": 0}, "on_each_pair's_order": {"agree": 3, "disagree": 0}, "mean_difference": -0.15, "mean_absolute_difference_as_percent_of_the_mean_size": 4.3, "mean_absolute_difference_in_changes_between_members_as_percent_of_their_mean_size": 8.4}, "r²SCAN-D4 against ωB97M-V": {"on_each_member's_sign": {"agree": 3, "disagree": 0}, "on_each_pair's_order": {"agree": 3, "disagree": 0}, "mean_difference": 0.0467, "mean_absolute_difference_as_percent_of_the_mean_size": 4.2, "mean_absolute_difference_in_changes_between_members_as_percent_of_their_mean_size": 9.3}, "B2GP-PLYP-D3(BJ) against ωB97M-V": {"on_each_member's_sign": {"agree": 3, "disagree": 0}, "on_each_pair's_order": {"agree": 3, "disagree": 0}, "mean_difference": 0.0767, "mean_absolute_difference_as_percent_of_the_mean_size": 4.7, "mean_absolute_difference_in_changes_between_members_as_percent_of_their_mean_size": 9.6}, "CCSD(T) against ωB97M-V": {"on_each_member's_sign": {"agree": 3, "disagree": 0}, "on_each_pair's_order": {"agree": 3, "disagree": 0}, "mean_difference": 0.127, "mean_absolute_difference_as_percent_of_the_mean_size": 3.6, "mean_absolute_difference_in_changes_between_members_as_percent_of_their_mean_size": 7.8}}}]}